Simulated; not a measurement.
{"step": "Al(N(CH3)2)(dmap)* → Al(N(CH3)2)* + dmap*", "abbreviations": {"dmap": "1-dimethylamino-2-propoxide, C5H12NO"}, "face": "NiAl(100)", "about": "Part of a network of reactions for the thermal atomic layer deposition of NiAl on itself. The slab was cut from the crystal at rev-vdW-DF2's lattice (a = 2.881 Å), and is 8.6 Å thick, with its lowest 57% of atoms held and Al outermost. In rev-vdW-DF2 its surface energy is 26% above that of the lowest face that was tried, (110), at chemical potentials midway between those of the film's equilibria with its two neighbouring solids. In rev-vdW-DF2's tests of this slab with Cl, CO and an adatom, a finer k-mesh than the energies' moved an energy of adsorption by up to 0.02 eV (1.4%), a wider cell (where the site was the same) by 0.007 eV (0.4%), and more held layers by 0.03 eV (1.9%), where the percentages are of those energies' mean size.", "method": "Plane-wave PAW DFT in our DFT code. rev-vdW-DF2 made the structures and vibrations, from starts that learned potentials proposed, and r²SCAN+rVV10, optB88-vdW and RPBE are single points on those structures. optB88-vdW is close kin to rev-vdW-DF2, so their agreement shows little, and RPBE has no dispersion, so it binds large fragments too weakly. A star marks what is adsorbed. Each fragment is alone in its cell on a clean face, where a film that grows is crowded and rough. Energies are electronic, with no zero-point energy unless they say so. The slab is Al72Ni54, with its lowest 72 atoms held, in a cell of 1.49 nm² by 27.5 Å, with a dipole correction. Its k-mesh is 2×2 shifted for structures and 3×3 shifted for energies, which are extrapolated from a Gaussian smearing of 0.2 eV. Each energy had a search for lower electronic states. rev-vdW-DF2's also tested for a magnet, and the other methods have spin only where it found one. Wavenumbers are with the slab held still, so by the reduced mass the stretch of a bond to one of its atoms is too low, by up to about half where that atom is much the lighter. Reactants and products are each at their lowest found, and apart, from runs that aren't among those timed here. Atoms count as bonded within 1.22 times the sum of their covalent radii plus 0.1 Å, and hollows of different stacking aren't told apart.", "search": "The learned potential PET-MAD began 32 scans, and refined the lowest. Another learned potential climbed from 32 copies of the lowest tops. DFT tried 3 of the lowest paths, and a lower one may exist. Moves between sites and conformers are taken to be faster than the step. One calculator jumped between all these structures, which is the likely cause of any warning on its trajectory's energy.", "known_errors": ["Against 15 barriers of small molecules on Ru, Rh, Ir and NiAl, derived from measurements (three are those of functionals that match molecular beams, one of them RPBE), the mean absolute error was 0.41 eV (46% of the mean size) in rev-vdW-DF2, 0.50 (55%) in r²SCAN+rVV10, 0.35 (39%) in optB88-vdW and 0.16 (18%) in RPBE. On average rev-vdW-DF2 put the 7 from the gas 0.56 eV (77%) too low, the 5 splittings on the surface 0.29 eV (31%) too low and the 3 recombinations 0.28 eV (22%) too high. In rev-vdW-DF2, 29 differences between them of over 0.2 eV (0.87 on average) were 58% off, and 86% had the right sign. So rev-vdW-DF2 missed our pass mark (0.2 eV and 25%, with differences under 50% off and 85% right in sign). RPBE met it. Trends between faces are barely tested. No measured case had a halogen, a precursor or a large ligand, or was on Mo or a silicide.", "In all 26 whole reactions that were checked against tabulated enthalpies (of metal halides, carbonyls and RuO₄), all four methods put the way from the gaseous precursor to the film too far uphill, by a mean 1.6 to 1.9 eV a molecule (47% to 57% of the mean size). Their spread doesn't show this error, and how it's shared among the steps is unknown.", "A random 162 steps were searched again on PET-MAD alone, about three times as hard and from another seed. In rev-vdW-DF2 its top was over 0.1 eV lower (about 14% of a typical barrier) in 24, and that much higher in 11. Only 10 of the lower ones were converged saddles that lead to the products, and those were at most 0.5 eV lower.", "As a test of the program alone, VASP made r²SCAN+rVV10 single points on the same structures for 1099 steps of smaller fragments without spin. Its barriers differed from our DFT code's by a mean 0.004 eV (0.6% of their mean size), and by at most 0.03."], "outcome": "On the lowest proposed path DFT couldn't converge this step's saddle, so the barrier is only an estimate, which may be too high or too low. The top is no stationary point: DFT relaxed it with its reacting coordinates held where PET-MAD's path was highest, and with springs on any other bond within the adsorbate that was about to part. ", "reaction_energy_eV": {"rev-vdW-DF2": 0.01, "r²SCAN+rVV10": 0.03, "optB88-vdW": 0.03, "RPBE": 0.01, "range": "0.02 eV, of values near zero (0.02 eV without RPBE)", "signs": "too near zero to tell"}, "in_rev-vdW-DF2": {"apart": {"Al(N(CH3)2)(dmap)*": "Al to 4 Al; O to 1 Al; N to 1 Al", "Al(N(CH3)2)*": "Al to 4 Al; N to 1 Al", "dmap*": "O to 2 Al; N to 1 Al"}, "at_the_top": {"bonds_to_the_slab_Å": {"Al1–Al(s)": [2.54, 2.63, 2.74, 2.78], "O8–Al(s)": [1.85, 1.99], "N25–Al(s)": [2.03]}, "own_bonds_Å": {"C2–C6": 1.52, "C6–O8": 1.45, "C6–C9": 1.53, "C9–N12": 1.46, "N12–C13": 1.45, "N12–C17": 1.46, "Al1–N25": 2.01, "C21–N25": 1.48, "N25–C26": 1.48}, "bader_charge_e": "not given, as its basins were doubtful", "work_function_eV": {"clean": 4.24, "with_it": 3.38}, "largest_move_of_a_slab_atom_Å": 0.27, "wavenumbers_cm-1": "21i 53 66 74 91 93 117 138 143 169 181 188 204 238 239 241 245 257 261 284 321 331 355 394 401 413 445 487 496 530 824 843 886 891 914 1010 1025 1034 1043 1071 1072 1078 1093 1108 1127 1132 1184 1196 1249 1267 1287 1320 1349 1361 1374 1384 1401 1404 1412 1418 1425 1427 1430 1432 1434 1438 1439 1445 1450 2791 2806 2817 2879 2888 2919 2923 2933 2940 2941 2950 2957 2987 2990 2997 2997 2999 3009", "structure_Å": "Al1 0.00 0.00 1.72; C2 5.10 -0.82 3.25; H3 5.20 -0.73 4.35; H4 5.47 0.11 2.79; H5 5.73 -1.65 2.91; C6 3.64 -1.05 2.88; H7 3.03 -0.20 3.24; O8 3.48 -1.06 1.44; C9 3.11 -2.35 3.49; H10 3.53 -2.46 4.52; H11 3.53 -3.19 2.89; N12 1.66 -2.46 3.50; C13 1.06 -1.64 4.53; H14 1.35 -0.59 4.42; H15 1.36 -1.96 5.56; H16 -0.04 -1.70 4.46; C17 1.23 -3.85 3.65; H18 0.13 -3.90 3.55; H19 1.67 -4.47 2.85; H20 1.51 -4.28 4.63; C21 1.44 2.35 2.88; H22 1.52 3.45 2.93; H23 1.42 1.97 3.92; H24 2.34 1.97 2.38; N25 0.22 1.95 2.16; C26 -0.94 2.50 2.90; H27 -0.94 2.14 3.94; H28 -1.88 2.20 2.42; H29 -0.89 3.61 2.92; Al(s) 0.23 2.24 0.15; Al(s) 2.32 -0.04 0.18; Al(s) -1.92 0.15 0.07; Al(s) 0.29 -1.98 0.01; Al(s) 4.30 -1.90 0.02"}}, "notes": ["Whatever has over nine atoms other than H is in a wider cell than the rest. Each energy is taken against its own cell's clean slab."], "run_times": ["a search for a fragment's poses with the learned potential PET-MAD (155 atoms): 1,505 s on 16 vCPUs (Intel Xeon).", "a search for a step's saddles with the learned potential PET-MAD (155 atoms): 3,949 s on 16 vCPUs (AMD EPYC).", "rev-vdW-DF2 search for a saddle and its ends in our DFT code, with the learned potential PET-MAD choosing the steps (155 atoms): 3,991 s on 16 vCPUs (AMD EPYC).", "rev-vdW-DF2 relaxation of a slab in our DFT code (126 atoms): 69 s on 16 vCPUs (Intel Xeon).", "rev-vdW-DF2 single point on a slab in our DFT code, with a search for lower electronic states, 3 runs (126 to 155 atoms): 41 to 1,744 s each on 16 vCPUs (AMD EPYC, Intel Xeon).", "r²SCAN+rVV10 single point on a slab in our DFT code, with a search for lower electronic states, 2 runs (126 to 155 atoms): 311 to 365 s each on 16 vCPUs (AMD EPYC, Intel Xeon).", "optB88-vdW single point on a slab in our DFT code, with a search for lower electronic states, 2 runs (126 to 155 atoms): 100 to 259 s each on 16 vCPUs (AMD EPYC, Intel Xeon).", "RPBE single point on a slab in our DFT code, with a search for lower electronic states, 2 runs (126 to 155 atoms): 93 to 196 s each on 16 vCPUs (AMD EPYC, Intel Xeon).", "searches for saddles and their ends with a learned potential, and not DFT (155 atoms): 30 s on one shared H100.", "rev-vdW-DF2 force constants of an adsorbate by finite differences in our DFT code, 5 runs (155 atoms): 1,001 to 2,351 s each on 16 vCPUs (AMD EPYC, Intel Xeon)."]}